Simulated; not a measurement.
{"formula": "RbBa2IO6", "space_group": "R-3", "property": "orbital make-up of the electronic states", "method": {"name": "r²SCAN, with Löwdin's projections of the states", "program": "our DFT code", "known_error": "In our tests on 61 crystals, our DFT code and VASP agreed within 0.05 eV on a centre and 1 point on a share nine times in ten, but another choice of orbitals often changes a share by 10 to 60% of itself, and typically moves a centre by 0.1 eV, or by 0.3 for an early metal's d and 0.7 for a metal's p."}, "notes": ["Our DFT code projects the states on free atoms' orbitals, made orthogonal by Löwdin's method, and our own script averages over energy, so counts and shares are approximate.", "A shell's centre is the mean energy of the middle 80% of its filled states, over all its element's atoms, and its marks are the means around their 10% and 90% points. Its count includes its share of the bonds, so a formally empty shell has one too.", "What a shell has below the lowest energy that is counted, as in the 2s bands of N, O and F, is left out, so its count can be short.", "Energies are from the valence-band top, and states are counted down to −12 eV, or −17 for Rb 4p and Ba 5p. A shell may have gaps between its marks, so its centre is a mean and needn't be a level. Weight in a distant band can pull a mark far out, and the centre too.", "The shares of the highest filled and the lowest empty state are means over any states that are degenerate with them. Those within 0.3 eV can differ, since a flatter band nearby can outweigh that state.", "The empty d shell of Ba is projected on for the shares, and not for the counts.", "The d shell of Ba is wide enough to take in part of the neighbours' states, so its weight in the filled states can be too high.", "These states are calculated without spin–orbit coupling, which would split Ba 5p, I 5p and Rb 4p.", "The remaining notes are on the crystal's structure and ground state.", "The gap in r²SCAN is typically 20 to 30% too narrow, by our tests."], "caution": "Some of these results are doubtful; see the notes after them.", "values": {"filled_shells": {"Rb 4p": {"electrons_per_atom": 5.9, "centre_eV": -8.95, "lower_mark_eV": -9.4, "upper_mark_eV": -7.8}, "Ba 5p": {"electrons_per_atom": 5.9, "centre_eV": -10.92, "lower_mark_eV": -11.2, "upper_mark_eV": -10.1}, "I 5p": {"electrons_per_atom": 1.4, "centre_eV": -5.41, "lower_mark_eV": -6.0, "upper_mark_eV": -5.2}, "O 2p": {"electrons_per_atom": 5.2, "centre_eV": -1.84, "lower_mark_eV": -5.4, "upper_mark_eV": -0.3}}, "shares_within_0.3_eV_of_the_valence_band_top_percent": {"O 2p": 95, "Ba 5d": 2, "the rest": 2}, "shares_within_0.3_eV_of_the_conduction_band_bottom_percent": {"O 2p": 43, "Ba 5d": 2, "the rest": 54}, "shares_of_the_highest_filled_state_percent": {"O 2p": 96, "Ba 5d": 1, "the rest": 3}, "shares_of_the_lowest_empty_state_percent": {"O 2p": 39, "Ba 5d": 2, "the rest": 59}}, "structure": {"cell": {"a": 6.394, "c": 14.634}, "sites": [["Rb", "3a", 0, 0, 0], ["Ba", "6c", 0, 0, 0.2565], ["I", "3b", 0, 0, 0.5], ["O", "18f", 0.0444, 0.2598, 0.5748]], "relaxed_in": "r²SCAN", "starting_structure": "a calculated one from the Alexandria database"}, "ground_state": {"method": "r²SCAN", "program": "our DFT code", "energy_above_hull_meV_per_atom": 27, "magnetic_order": "none"}, "notes_on_the_results": {"notes": ["The highest energy at which Rb 4p holds most of the states is −8.36 eV, and the next band begins 2.60 eV above that. The highest energy at which Ba 5p holds most of the states is −10.76 eV, and the next band begins 0.45 eV above that.", "The rest of the states lies in shells that aren't named, such as most elements' outer s, or in no orbital, as between the atoms. At the conduction-band bottom it is so large that the named shells are a poor description. Most metals' empty p shells aren't projected on, so their neighbours' counts and shares take in part of that weight.", "The remaining notes are on the crystal's structure and ground state.", "The crystal lies 27 meV per atom above another structure of this formula, one from our own calculations in space group P2_1/m."]}, "run_times": {"this_property": ["Our DFT code, r²SCAN single point with density of states, 2 runs (10 atoms, 5×5×5 k-mesh, 11×11×11 k-mesh for the density of states): 14 to 25 s each on 16 vCPUs (Intel Xeon).", "Of these, the runs added for the analysis of the shells (methods run: r²SCAN) used 6.7 vCPU-minutes.", "Of these, the runs added for the analysis of the band edges (methods run: r²SCAN) used 3.7 vCPU-minutes.", "A calculation may also rest on runs that weren't added for it."]}}